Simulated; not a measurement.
{"formula": "Sc5Ir4Au", "space_group": "P4/mmm", "property": "Mössbauer parameters", "of": {"nucleus": "197Au"}, "method": {"name": "r²SCAN", "program": "dft", "known_error": "Those of linear gold(I) were 11 to 38% too small, and those of square-planar gold(III) up to 1.9 mm/s off, most of all where the measured one is near zero."}, "notes": ["Spin–orbit coupling is left out, which can move the gradients at and beside Ir and Au. In our tests it moved some heavy elements' by next to nothing, and Bi's in Bi₂Se₃ by over half.", "The line was fitted to shifts from −1.47 to +2.45 mm/s, so one outside that range may be further off."], "values": {"sites": {"Au": {"isomer_shift_mm_per_s": null, "quadrupole_splitting_mm_per_s": 0.69, "Vzz_1e21_V_per_m2": 6.5, "asymmetry": 0, "Vzz_axis": "along c"}}}, "structure": {"cell": {"a": 3.177, "c": 16.975}, "sites": [["Sc", "1a", 0, 0, 0], ["Sc", "2g", 0, 0, 0.1931], ["Sc", "2g", 0, 0, 0.3878], ["Ir", "2h", 0.5, 0.5, 0.0968], ["Ir", "2h", 0.5, 0.5, 0.2921], ["Au", "1d", 0.5, 0.5, 0.5]], "relaxed_in": "r²SCAN", "starting_structure": "a calculated one from the Alexandria database"}, "ground_state": {"method": "r²SCAN", "program": "dft", "energy_above_hull_meV_per_atom": 0, "magnetic_order": "none"}, "notes_on_the_results": {"notes": ["The parameters are for atoms at rest. Velocities are for the γ ray of 77.3 keV. The splitting has the sign of eQVzz, for the ground level's tabulated quadrupole moment Q of +547 mb (Stone, IAEA, INDC(NDS)-0833, 2021).", "At Au the isomer shift comes out as +5.52 mm/s.", "By Löwdin's projections in the DFT code, Au's d orbitals hold 9.63 electrons, and dxy + dx²−y² − (dxz + dyz)/2 − dz² is 0.00, with z along the axis of Vzz. These counts move charge from anions to cations, so they compare only between sites with like neighbours, and to about 0.03 electron. A positive imbalance makes Vzz more positive, but uneven p orbitals, which aren't counted, often outweigh it.", "The isomer shift is against a source in Pt, from the density at the nucleus by a straight line that is fitted to the measured shifts of 12 sites. It misses those by nearly a fifth of their range, so the shift isn't given as a value."]}, "run_times": {"this_property": ["r²SCAN single point with electric field gradients (10 atoms, 2,352 k-points): 68 s on 4 vCPUs (Intel Xeon).", "r²SCAN single point with electric field gradients on a coarser k-mesh as a check (10 atoms, 1,176 k-points): 38 s on 4 vCPUs (Intel Xeon).", "r²SCAN single point (10 atoms, 484 k-points): 21 s on 4 vCPUs (AMD EPYC).", "Together these used 8.5 vCPU-minutes."]}}